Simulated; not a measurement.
{"formula": "Cu2CdSiSe3S", "space_group": "Cm", "property": "relaxed structure and formation energy", "method": {"name": "r²SCAN", "program": "dft", "known_error": "On compounds other than oxides and halides in our tests, it missed measured formation enthalpies by 0.06 eV per atom and volumes by 1.6% on average. Its competing phases and elements may have used any of our builds. Put on one zero, their energies agreed within 0.13 meV per atom in nine of ten, but about one magnetic run in fifty ended in another state."}, "notes": ["A learned potential took the relaxation's first steps, and DFT finished it. No distortion of lower symmetry was looked for, except any that an order of spins or orbitals brings, so the crystal may be unstable against one.", "The hull is built from a list of measured and predicted phases of these elements, in the same method. Most of those were relaxed by a learned potential and then loosely by DFT, which in a few left the potential's cell as it was.", "In our tests the cohesive energies of 22 transition metals missed by 0.4 eV per atom on average, and a compound carries its elements' errors in proportion.", "A label such as Se1 counts that element's sites, in the structure's order.", "The formation energy is relative to fcc Cu, hcp Cd, diamond Si, trigonal Se and orthorhombic S₈.", "Our list of phases has no other structure of this formula, so none was compared.", "r²SCAN puts Cu's and Ag's filled d levels too high, so such a compound's gap is typically 0.6 to 1.1 eV too narrow, and can close."], "values": {"formation_energy_eV_per_atom": -0.512, "energy_above_hull_meV_per_atom": 7, "cohesive_energy_eV_per_atom": 3.52, "band_gap_eV": 0.92, "gap_is_direct": true, "least_direct_gap_eV": 0.92, "density_g_per_cm3": 5.18, "volume_Å3_per_atom": 21.51, "magnetic_order": "none", "dimensions_of_bonding": 3, "is_polar": true, "nearest_neighbours_Å": {"Si–S": 2.16, "Cu–S": 2.27, "Si–Se": 2.3, "Cd–S": 2.58}, "neighbours": {"Cu": "1 S at 2.27 Å and 3 Se (1 at 2.42, 1 at 2.43 and 1 at 2.44 Å) [CuSSe₃ tetrahedron, angles 102 to 118°]", "Cd": "1 S at 2.58 Å and 3 Se (2 at 2.65 and 1 at 2.66 Å) [CdSSe₃ tetrahedron, angles 106 to 117°]", "Si": "1 S at 2.16 Å and 3 Se at 2.30 Å [SiSSe₃ tetrahedron, angles 103 to 113°]", "Se1": "1 Si at 2.30 Å, 2 Cu at 2.44 Å and 1 Cd at 2.66 Å", "Se2": "1 Si at 2.30 Å, 2 Cu at 2.42 and 2.43 Å and 1 Cd at 2.65 Å", "S": "1 Si at 2.16 Å, 2 Cu at 2.27 Å and 1 Cd at 2.58 Å"}, "shortest_distances_of_other_pairs_Å": {"Cu–Si": 3.72, "Cu–Cd": 3.77, "Cu–Cu": 3.78, "Cd–Si": 3.91}, "lowest_mixture_of_other_formulas": [{"formula": "Cu2CdSiSe4", "space_group": "Pmn2_1", "share_of_atoms": 0.607, "formation_energy_eV_per_atom": -0.474, "structure_is_from": "the Materials Project"}, {"formula": "Cu5Si2S7", "space_group": "C2", "share_of_atoms": 0.25, "formation_energy_eV_per_atom": -0.55, "structure_is_by_analogy": true}, {"formula": "Cd4SiSe6", "space_group": "Cc", "share_of_atoms": 0.123, "formation_energy_eV_per_atom": -0.703, "structure_is_from": "the Materials Project"}, {"formula": "Cu4Si", "space_group": "P2_13", "share_of_atoms": 0.011, "formation_energy_eV_per_atom": -0.081, "structure_is_from": "our own calculations"}, {"formula": "CdSe", "space_group": "P6_3mc", "share_of_atoms": 0.009, "formation_energy_eV_per_atom": -0.765, "structure_is_from": "the Materials Project"}], "energy_above_that_mixture_meV_per_atom": 7}, "structure": {"cell": {"a": 7.996, "b": 8.022, "c": 6.658, "beta": 126.3}, "sites": [["Cu", "4b", 0, 0.2357, 0], ["Cd", "2a", 0.4883, 0, 0.4791], ["Si", "2a", 0.9994, 0, 0.4806], ["Se", "2a", 0.6423, 0, 0.2172], ["Se", "4b", 0.1274, 0.2235, 0.7484], ["S", "2a", 0.0897, 0, 0.2321]], "relaxed_in": "r²SCAN", "before_relaxation": {"source": "a calculated one from the Open Quantum Materials Database", "space_group": "Cm", "cell": {"a": 8.033, "b": 8.058, "c": 6.728, "beta": 125.96}, "sites": [["Cu", "4b", 0, 0.2371, 0], ["Cd", "2a", 0.4859, 0, 0.4811], ["Si", "2a", 0.9987, 0, 0.4805], ["Se", "2a", 0.6412, 0, 0.2194], ["Se", "4b", 0.1277, 0.2235, 0.7493], ["S", "2a", 0.0874, 0, 0.2304]]}}, "notes_on_the_results": {"notes": ["Through its 3 Se and 1 S, Cu shares corners with 4 Cu (Cu–S/Se–Cu 111 to 121°), 4 Cd and 4 Si. Through its 3 Se and 1 S, Cd shares corners with 8 Cu and 4 Si. Through its 3 Se and 1 S, Si shares corners with 8 Cu and 4 Cd.", "The Cu₅Si₂S₇ in the mixture lies 8 meV per atom below a measured form, which is in space group Cc (COD 2107232).", "No moments survive from a start with parallel spins.", "The band gap is direct, at Γ."]}, "run_times": {"relaxation_and_ground_state": ["The learned potential PET-MAD, first guess at the structure, which DFT may not use (8 atoms): 9 s on 4 vCPUs (Intel Xeon).", "r²SCAN single point, 2 runs (8 atoms): 9 s (60 k-points, spin-polarised) and 26 s (256 k-points) on 4 vCPUs.", "r²SCAN single point (8 atoms, 245 k-points): 3 s on one H100 GPU.", "r²SCAN relaxation (8 atoms, 5×5×5 k-mesh, 5 steps): 90 s on 4 vCPUs (Intel Xeon).", "r²SCAN single point with band energies, 2 runs (8 atoms, 128 k-points): 14 s (bands at 5 k-points) and 52 s (bands at 227 k-points) on 4 vCPUs (Intel Xeon 6975P-C).", "Together these used 13 vCPU-minutes and 3 s of an H100."]}}